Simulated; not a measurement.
{"formula": "Sr4SbNTe", "space_group": "Cmcm", "property": "lattice thermal conductivity", "of": {"temperature_K": 300}, "method": {"name": "the phonons' Boltzmann equation with three-phonon, four-phonon and isotope scattering, and wave-like tunnelling between branches, on forces from r²SCAN+rVV10", "program": "The DFT code, phono3py 4.13 and FourPhonon 1.3, with our own scripts for the force constants", "known_error": "In our test of r²SCAN near 300 K on 44 crystals that are bonded in three dimensions, it lay typically 13% above single crystals' measured values and 50% above polycrystals', and one in ten was off by a factor of 2."}, "notes": ["The crystal is taken as perfectly ordered, and any mixing of its elements on one kind of site, as in a solid solution, would usually lower the conductivity, and greatly if their masses differ widely.", "The conductivity is a mean over directions, for the perfect lattice as it is at 0 K, whether or not that survives to this temperature.", "The force constants were fitted to the forces in 100 randomly displaced supercells, with Born charges found by perturbation theory with r²SCAN.", "The strongest bonds set the cubic forces' share, which says little of a loosely held atom.", "The carriers' medians are weighted by the heat that each mode carries, and that of the free path needn't be the product of the other two. These medians follow whichever modes still carry the heat, so more scattering can raise them.", "Branches are counted from the lowest at each wavevector.", "The phonons' mesh has 486 wavevectors, and a listed mode's share of the heat is that of all its equivalent wavevectors together. The modes nearest Γ also stand for the longer waves that the mesh misses, so their shares, and those of the lowest frequencies, depend on the mesh.", "Tunnelling between branches is in the conductivity, and is left out of the shares of the heat and of the medians.", "An element's sites are numbered in the order in which the structure lists them.", "Wavevectors q are in the reciprocal axes of the conventional cell. After ≡ comes the shortest equivalent one.", "The values leave out spin–orbit coupling.", "The remaining notes are on the crystal's structure and ground state.", "Without spin–orbit coupling, a narrow gap in r²SCAN+rVV10 of a compound of Sb, Te, Hg or Tl can be too wide as well as too narrow."], "values": {"conductivity_W_per_m_K": 2.0, "conductivity_by_axis_W_per_m_K": {"a": 2.4, "b": 1.3, "c": 2.4}, "isotopically_pure_conductivity_W_per_m_K": 2.0, "conductivity_in_100_nm_grains_W_per_m_K": 1.5, "conductivity_by_axis_within_one_100_nm_grain_W_per_m_K": {"a": 1.9, "b": 0.76, "c": 1.9}, "frequency_below_which_heat_is_carried_in_100_nm_grains_cm-1": {"50%": 52, "90%": 289}, "percent_of_heat_by_the_lowest_three_branches_in_100_nm_grains": 55, "lattice_thermal_diffusivity_mm2_per_s": 1.6, "isochoric_heat_capacity_MJ_per_m3_K": 1.27, "heat_carriers": {"median_free_path_nm": 24, "median_speed_km_per_s": 2.1, "median_lifetime_ps": 9.7, "percent_of_heat_capacity_that_carries_half_the_heat": 1.3}, "frequency_below_which_heat_is_carried_cm-1": {"50%": 41, "90%": 190}, "percent_of_heat_by_frequency_cm-1": {"0 to 50": 60, "50 to 100": 20, "100 to 150": 7, "150 to 200": 3, "200 to 250": 1, "250 to 300": 1, "300 to 350": 2, "350 to 400": 3, "over 400": 3}, "percent_of_heat_by_branch": {"1": 27, "2": 21, "3": 18, "4": 3, "5": 2, "6": 1, "7 to 42": 28}, "modes_that_carry_the_most_heat": [{"branch": 1, "at": "q = (0, 1/3, 0)", "equivalent_wavevectors": 2, "frequency_cm-1": 13, "speed_km_per_s": 1.9, "lifetime_ps": 180, "percent_of_heat": 3.1}, {"branch": 2, "at": "q = (0, 1/3, 0)", "equivalent_wavevectors": 2, "frequency_cm-1": 13, "speed_km_per_s": 1.9, "lifetime_ps": 170, "percent_of_heat": 3.0}, {"branch": 3, "at": "q = (1/9, 1/3, 1/9)", "equivalent_wavevectors": 8, "frequency_cm-1": 38, "speed_km_per_s": 3.6, "lifetime_ps": 18, "percent_of_heat": 2.7}, {"branch": 1, "at": "q = (0, 0, 1/9)", "equivalent_wavevectors": 2, "frequency_cm-1": 11, "speed_km_per_s": 2.1, "lifetime_ps": 160, "percent_of_heat": 2.3}, {"branch": 1, "at": "q = (1/9, 0, 1/9)", "equivalent_wavevectors": 4, "frequency_cm-1": 15, "speed_km_per_s": 2.1, "lifetime_ps": 79, "percent_of_heat": 2.3}, {"branch": 1, "at": "q = (1/9, 0, 0)", "equivalent_wavevectors": 2, "frequency_cm-1": 11, "speed_km_per_s": 2.0, "lifetime_ps": 150, "percent_of_heat": 2.2}, {"branch": 1, "at": "q = (1/9, 1/3, 0)", "equivalent_wavevectors": 4, "frequency_cm-1": 20, "speed_km_per_s": 2.4, "lifetime_ps": 47, "percent_of_heat": 2.0}, {"branch": 1, "at": "q = (0, 1/3, 1/9)", "equivalent_wavevectors": 4, "frequency_cm-1": 20, "speed_km_per_s": 2.4, "lifetime_ps": 47, "percent_of_heat": 2.0}], "heat_capacity_weighted_anharmonic_linewidth_percent_of_frequency": 2.6, "cubic_forces_at_classical_thermal_displacements_percent_of_harmonic": 17, "four_phonon_percent_of_heat_carrying_phonons_scattering": 14, "tunnelling_percent_of_conductivity": 7}, "structure": {"cell": {"a": 7.178, "b": 16.815, "c": 7.179}, "sites": [["Sr", "4c", 0, 0.0883, 0.25], ["Sr", "4c", 0, 0.4061, 0.25], ["Sr", "8d", 0.25, 0.25, 0], ["Sb", "4c", 0, 0.89, 0.25], ["N", "4c", 0, 0.253, 0.25], ["Te", "4c", 0, 0.6083, 0.25]], "relaxed_in": "r²SCAN+rVV10", "starting_structure": "a calculated one from the Alexandria database"}, "ground_state": {"method": "r²SCAN+rVV10", "program": "dft", "energy_above_hull_meV_per_atom": 26, "magnetic_order": "none"}, "notes_on_the_results": {"notes": ["The conductivity would be 20% higher without four-phonon scattering, and 3% lower in the relaxation-time approximation.", "Our own correction for the longest sound waves, which phono3py's mesh samples poorly, gives 12% of the conductivity.", "The grains' walls are taken to scatter every phonon. The conductivity in grains includes 0.14 W/(m K) of tunnelling, which was calculated again with the walls' scattering added to the modes' widths. The values by axis within one grain include tunnelling.", "Tunnelling isn't calculated again for the mean values without four-phonon scattering and with one isotope of each element, but is held at 0.14 W/(m K).", "By the fitted force constants, the lowest optical mode at Γ is 51 cm⁻¹, with 96% of its kinetic energy on Sr (33% on Sr1 and 32% on Sr3); and the lowest mode of the waves that double the cell, at the zone-boundary point q = (1, 0, 0) ≡ (0, 1, 0), is 28 cm⁻¹, moving the atoms mostly along a, with 57% of its kinetic energy on Sr (33% on Sr3 and 14% on Sr2), 21% on Sb and 20% on Te. Under 40 cm⁻¹ the fit can be off by tens of cm⁻¹, and can hide a weak instability. A mode can be low because its atoms are heavy, so these shares needn't show which atom is held most loosely.", "A separate calculation of its harmonic spectrum, by frozen waves, found no imaginary mode at its own wavevectors."]}, "run_times": {"this_property": ["Drawing of randomly displaced supercells: 1 s on 4 vCPUs (AMD EPYC).", "r²SCAN+rVV10 single point, 104 runs: from 10 s (56 atoms, 4 k-points) to 56 s (70 atoms, 12 k-points) on 16 vCPUs, summing to 40 min.", "r²SCAN DFPT permittivity and Born charges with their ground state (14 atoms, 75 k-points, 6×6×6 k-mesh for the density and further k-points of its own for the field's response): 2.5 min on 16 vCPUs (AMD EPYC).", "phono3py and FourPhonon, phonon Boltzmann transport with three-phonon scattering and randomly sampled four-phonon processes, after a fit of force constants to given forces (14 atoms, 486 three-phonon q-points): 3.5 min on 16 vCPUs (AMD EPYC).", "Together these used 12 vCPU-hours."]}}